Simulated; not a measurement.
{"formula": "C11H12N4O8Zn2", "space_group": "P-1", "property": "spin–orbit splittings at the band edges", "method": {"name": "r²SCAN with spin–orbit coupling", "program": "dft", "known_error": "In our tests on 11 semiconductors with no atom heavier than tellurium, r²SCAN's split-off energies were typically 5% under the measured ones (in Carrier and Wei, arXiv:cond-mat/0403409), while its gaps are usually too narrow, and its spin splittings have had only one test against measurement (Sakano et al., arXiv:1205.3005)."}, "notes": ["The bands, and so the gap, were made self-consistent with spin–orbit coupling, with no atom moved.", "The crystal has an inversion, which with time reversal keeps every level twofold, so no band's spins are split.", "Coordinates of k are in the reciprocal axes of the conventional cell.", "The remaining notes are on the crystal's structure and ground state.", "The gap in r²SCAN+rVV10 is typically 20 to 30% too narrow, by our tests."], "caution": "The crystal's structure or ground state is in some doubt; see the notes after the results.", "values": {"r²SCAN_gap_without_the_coupling_eV": 2.38, "r²SCAN_gap_with_the_coupling_eV": 2.38, "valence_top_at": "near k = (−0.13, 0.21, 0.42)", "conduction_bottom_at": "zone-boundary point k = (0.5, 0.5, 0.5)", "valence_spin_splitting_meV": 0, "valence_spin_splitting_coefficient_α_eV_Å": 0, "conduction_spin_splitting_meV": 0, "conduction_spin_splitting_coefficient_α_eV_Å": 0}, "structure": {"cell": {"a": 7.558, "b": 8.7, "c": 11.013, "alpha": 80.48, "beta": 83.75, "gamma": 74.58}, "sites": [["Zn", "2i", 0.02, 0.2987, 0.3075], ["Zn", "2i", 0.1127, 0.0269, 0.6015], ["C", "2i", 0.0059, 0.9244, 0.9923], ["C", "2i", -0.004, 0.6212, 0.3669], ["C", "2i", 0.0391, 0.8727, 0.8685], ["C", "2i", 0.2209, 0.71, 0.2758], ["C", "2i", 0.2481, 0.5508, 0.2583], ["C", "2i", 0.3468, 0.2188, 0.8852], ["C", "2i", 0.3387, 0.6817, 0.5634], ["C", "2i", 0.3578, 0.7932, 0.2311], ["C", "2i", 0.4669, 0.4564, 0.8569], ["C", "2i", 0.4258, 0.2963, 0.1911], ["C", "2i", 0.4892, 0.5792, 0.494], ["O", "2i", 0.0364, 0.2373, 0.1443], ["O", "2i", 0.1331, 0.9409, 0.7866], ["O", "2i", 0.0971, 0.0926, 0.4129], ["O", "2i", 0.232, 0.6115, 0.634], ["O", "2i", 0.3283, 0.8305, 0.5468], ["O", "2i", 0.3332, 0.5239, 0.9177], ["O", "2i", 0.3568, 0.114, 0.6033], ["O", "2i", 0.359, 0.9311, 0.2482], ["N", "2i", 0.0573, 0.7527, 0.3473], ["N", "2i", 0.1062, 0.4933, 0.3153], ["N", "2i", 0.4004, 0.4666, 0.1986], ["N", "2i", 0.4945, 0.296, 0.8366], ["H", "2i", 0.0185, 0.1635, 0.93], ["H", "2i", 0.1322, 0.386, 0.5825], ["H", "2i", 0.2004, 0.0268, 0.3674], ["H", "2i", 0.255, 0.2934, 0.9473], ["H", "2i", 0.27, 0.2075, 0.8101], ["H", "2i", 0.3262, 0.2799, 0.1333], ["H", "2i", 0.4041, 0.0988, 0.9334], ["H", "2i", 0.4302, 0.0759, 0.6751], ["H", "2i", 0.4195, 0.3632, 0.5686], ["H", "2i", 0.4508, 0.1216, 0.5357], ["H", "2i", 0.4351, 0.7502, 0.8468], ["H", "2i", 0.4095, 0.2318, 0.2839]], "relaxed_in": "r²SCAN+rVV10", "starting_structure": "a measured one from the Crystallography Open Database"}, "ground_state": {"method": "r²SCAN+rVV10", "program": "dft", "energy_above_hull_meV_per_atom": 159, "magnetic_order": "none"}, "notes_on_the_results": {"notes": ["Without the coupling, neither edge is a threefold level that lies clear of the other bands, so no split-off energy is given.", "The remaining notes are on the crystal's structure and ground state.", "Its volume ends 7% smaller than in the measured structure from which it began."]}, "run_times": {"this_property": ["r²SCAN single point, 2 runs (74 atoms): 11 s (18 k-points) and 21 s (60 k-points) on 16 vCPUs (AMD EPYC).", "r²SCAN single point with band energies, 2 runs (74 atoms, 18 k-points): 29 s (bands at 60 k-points) and 42 s (bands at 96 k-points) on 16 vCPUs (AMD EPYC).", "r²SCAN+SOC single point with band energies (74 atoms, 18 k-points, with a search for the band edges over many further k-points): 44 s on 16 vCPUs (AMD EPYC).", "Together these used 39 vCPU-minutes."]}}